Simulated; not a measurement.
{"material": "amorphous Si₉₂H₈ at 2.414 g/cm³", "nominal_atomic_percent": {"H": 8.0, "Si": 92.0}, "how_its_cells_were_made": "Learned potentials (NEPs) cooled 6 melts of about 105 atoms (starting temperature 1900 to 2100 K) at 4.1 to 17 K/ps, at the stated density. Of several coolings of each, the amorphous one of lowest energy was annealed by the learned potential PET-MAD. The amorphous ones were 3 from NEP89 and 3 from the NEP fitted to PBEsol. VASP, in r²SCAN+rVV10 without spin, then relaxed each glass's atoms at 0 K. Springs hindered gas molecules from forming while it was hot. The density is an input. So fast a quench leaves far more dangling bonds than a real film has, and the composition may really crystallise or unmix.", "cells": 6, "density": {"method": "It's an input.", "g_per_cm3": 2.41}, "pressure": {"method": "The static pressure at that density, in r²SCAN+rVV10 by our DFT code.", "known_error": "It was within 1.5 GPa of VASP's in 19 films. It depends on the quench, and isn't a prediction of a deposited film's stress.", "gpa": 4.2}, "thermal_conductivity": {"method": "Calculated by the harmonic theory of Allen and Feldman, in r²SCAN+rVV10 without spin, by our plane-wave PAW DFT code. That relaxed each cell's atoms again at its volume, to 0.003 eV/Å, and found its force constants by perturbation theory, at 500 eV and the k-point (¼, ¼, ¼). They were interpolated to 4×4×4 wavevectors. The long-ranged forces of the Born charges are left out in every cell, where the filled and empty levels at that k-point, which may be a defect's, lie within 0.5 eV, and the levels there are smeared by 0.05 eV. A mode's diffusivity sums its couplings to the others by the heat flux, and we gave that sum's delta function a Gaussian's standard deviation of 1.1 to 1.2 meV, which is four spacings of the lower half of the modes. The modes have Bose–Einstein statistics, and the structure is frozen at every temperature. Anharmonicity, the long free paths of sound waves, any electrons' heat and a film's interfaces are left out.", "known_error": "It failed its check, and can read far too low. For 17 films of silicon nitride, silicon and carbon at room temperature, it gave a median 0.7 of the measured value, and 0.4 to 1.0 for eight in ten. It told them apart no better than one constant does. Hydrogenated silicon came out at a third of the measured value, and a bulk diamond-like carbon at under a tenth. Three carbon films read 0.8 to 1.5 at room temperature, and 0.4 to 0.9 at 100 K.", "numerical_tests": "In tests on ten networks' cells, more k-points moved the value at 300 K by 1% or less, and the Born charges' forces by up to 3%. Twice the atoms raised silicon's by 11%. VASP's force constants, with our own sum, agreed within about 1% in one cell.", "cautions": ["Some of these results are doubtful; see the notes after them."], "at_300_k_w_per_m_k": 0.74, "its_standard_error_over_the_cells": 0.01, "by_cell_at_300_k_w_per_m_k": {"1": 0.717, "2": 0.737, "3": 0.793, "4": 0.743, "5": 0.726, "6": 0.726}, "thermal_diffusivity_at_300_k_mm2_per_s": 0.415, "by_temperature_w_per_m_k": {"100 K": 0.446, "150 K": 0.583, "200 K": 0.663, "250 K": 0.71, "300 K": 0.74, "400 K": 0.774, "500 K": 0.79, "600 K": 0.8}, "notes_on_the_results": {"cautions": ["In cells 3 and 4, halving or doubling the Gaussian changes the value at 300 K by 10 to 14%.", "In every cell, halving or doubling the Gaussian changes the value at 100 K by 12 to 20%."]}}, "minimum_thermal_conductivity": {"method": "Cahill and Pohl's formula, for comparison, with the speeds of sound from Voigt's averages of VASP's r²SCAN+rVV10 elastic constants. For those a learned potential proposed how the ions follow a strain.", "known_error": "For 17 films, the value at 300 K was a median 0.75 of the measured one, and 0.55 to 1.5 for eight in ten. It told them apart no better than one constant does.", "longitudinal_and_transverse_speeds_km_per_s": [7.84, 4.39], "at_300_k_w_per_m_k": 1.1, "at_high_temperature_w_per_m_k": 1.4}, "thermodynamics": {"method": "Our harmonic sums over the same r²SCAN+rVV10 modes of our DFT code, at constant volume.", "known_error": "They weren't checked against measurements. They leave out anharmonicity, expansion, the glass transition and the configurational entropy.", "heat_capacity_j_per_g_k": {"100 K": 0.299, "150 K": 0.462, "200 K": 0.587, "250 K": 0.677, "300 K": 0.739, "400 K": 0.814, "500 K": 0.856, "600 K": 0.882}, "vibrational_entropy_at_300_k_j_per_k_and_mole_of_atoms": 19.6, "zero_point_energy_mev_per_atom": 70.9}, "vibrations": {"method": "Our sums over the same harmonic r²SCAN+rVV10 modes and Allen–Feldman diffusivities of our DFT code, with the cells pooled. A participation ratio is 1 where all atoms share a mode's energy equally.", "known_error": "They weren't checked against measurements. In four cells of various glasses, VASP's wavenumbers agreed within about 5 cm⁻¹ (root mean square). So small a cell describes the lowest band poorly, and overstates a localised mode's participation ratio.", "columns": ["per cent of the modes", "their mean diffusivity in mm²/s", "per cent of the conductivity at 300 K", "their mean participation ratio at Γ"], "by_wavenumber_per_cm": {"0 to 100": [5.1, 1.199, 19.2, 0.48], "100 to 200": [27.1, 0.528, 43.0, 0.53], "200 to 300": [9.1, 0.701, 17.7, 0.42], "300 to 400": [14.5, 0.335, 12.2, 0.44], "400 to 500": [23.6, 0.131, 6.7, 0.37], "500 to 600": [14.6, 0.045, 1.2, 0.19], "600 to 700": [2.2, 0.005, 0.0, 0.02], "700 to 800": [0.6, 0.001, 0.0, 0.02], "800 to 900": [0.5, 0.0, 0.0, 0.02], "900 to 1000": [0.1, 0.0, 0.0, 0.02], "1100 to 1200": [0.1, 0.0, 0.0, 0.01], "1300 to 1400": [0.1, 0.0, 0.0, 0.01], "1400 to 1500": [0.1, 0.0, 0.0, 0.01], "1500 to 1600": [0.1, 0.0, 0.0, 0.01], "1700 to 1800": [0.1, 0.0, 0.0, 0.01], "1800 to 1900": [0.2, 0.001, 0.0, 0.01], "1900 to 2000": [0.1, 0.0, 0.0, 0.01], "2000 to 2100": [1.0, 0.004, 0.0, 0.01], "2100 to 2200": [1.1, 0.001, 0.0, 0.01], "2200 to 2300": [0.1, 0.0, 0.0, 0.01]}}, "run_times": ["r²SCAN+rVV10 relaxation, perturbation theory and Allen–Feldman sums in our DFT code, 6 runs (103 to 110 atoms): 646 to 1,827 s each on 16 vCPUs (AMD EPYC)."]}